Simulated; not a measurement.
{"formula": "MgHfSe3", "space_group": "Cmc2_1", "property": "orbital make-up of the electronic states", "method": {"name": "r²SCAN+rVV10, with Löwdin's projections of the states", "program": "our DFT code", "known_error": "In our tests on 61 crystals, our DFT code and VASP agreed within 0.05 eV on a centre and 1 point on a share nine times in ten, but another choice of orbitals often changes a share by 10 to 60% of itself, and typically moves a centre by 0.1 eV, or by 0.3 for an early metal's d and 0.7 for a metal's p."}, "notes": ["Our DFT code projects the states on free atoms' orbitals, made orthogonal by Löwdin's method, and our own script averages over energy, so counts and shares are approximate.", "A shell's centre is the mean energy of the middle 80% of its filled states, over all its element's atoms, and its marks are the means around their 10% and 90% points. Its count includes its share of the bonds, so a formally empty shell has one too.", "Energies are from the valence-band top, and states are counted down to −17 eV. A shell may have gaps between its marks, so its centre is a mean and needn't be a level. Weight in a distant band can pull a mark far out, and the centre too.", "The shares of the highest filled and the lowest empty state are means over any states that are degenerate with them. Those within 0.3 eV can differ, since a flatter band nearby can outweigh that state.", "The rest of the states lies in shells that aren't named, such as most elements' outer s, or in no orbital, as between the atoms. Most metals' empty p shells aren't projected on, so their neighbours' counts and shares take in part of that weight.", "These states are calculated without spin–orbit coupling, which would split Hf 5d and Se 4p.", "The remaining notes are on the crystal's structure and ground state.", "The gap in r²SCAN+rVV10 is typically 20 to 30% too narrow, by our tests."], "structure": {"cell": {"a": 3.818, "b": 19.094, "c": 6.702}, "sites": [["Mg", "4a", 0, 0.154, 0], ["Hf", "4a", 0, 0.3443, 0.0348], ["Se", "4a", 0, 0.0911, 0.3485], ["Se", "4a", 0, 0.2498, 0.6746], ["Se", "4a", 0, 0.418, 0.3398]], "relaxed_in": "r²SCAN+rVV10", "starting_structure": "a calculated one from the Alexandria database"}, "values": {"filled_shells": {"Hf 5d": {"electrons_per_atom": 2.7, "centre_eV": null, "lower_mark_eV": null, "upper_mark_eV": -1.0}, "Se 4p": {"electrons_per_atom": 4.8, "centre_eV": -2.14, "lower_mark_eV": -4.2, "upper_mark_eV": -0.6}}, "shares_within_0.3_eV_of_the_valence_band_top_percent": {"Se 4p": 91, "Hf 5d": 6, "the rest": 3}, "shares_within_0.3_eV_of_the_conduction_band_bottom_percent": {"Hf 5d": 72, "Se 4p": 17, "the rest": 11}, "shares_of_the_highest_filled_state_percent": {"Se 4p": 90, "Hf 5d": 8, "the rest": 2}, "shares_of_the_lowest_empty_state_percent": {"Hf 5d": 71, "Se 4p": 16, "the rest": 13}}, "ground_state": {"method": "r²SCAN+rVV10", "program": "our DFT code", "energy_above_hull_meV_per_atom": 101, "magnetic_order": "none"}, "notes_on_the_results": {"notes": ["Part of Hf 5d lies far down, among the s bands, which pull its lower mark down to −10.0 eV, and can pull its centre too, which comes out at −3.01 eV, so neither is given as a value."]}, "run_times": {"this_property": ["Our DFT code, r²SCAN+rVV10 single point with density of states (10 atoms, 196 k-points, 2,025-point k-mesh for the density of states): 84 s on 16 vCPUs (AMD EPYC)."]}}